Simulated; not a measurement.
{"formula": "BaAgRhF6", "space_group": "P312", "property": "refractive index and optical absorption", "method": {"name": "r²SCAN by independent particles, moved to HSE06's gap, without excitons, local fields, phonons or spin–orbit coupling", "program": "dft", "known_error": "In our tests on 54 crystals with direct gaps over 1.2 eV, it missed the refractive index measured below the gap by 3% on average, while Abbe numbers were about a quarter too high, and absorption near the edge was often only half the measured."}, "notes": ["If this gap lies between the filled and the empty d levels of Rh, excitations within that shell can absorb light far below it.", "The onsets share the error of HSE06's gap. In our tests on 13 compounds of Ru, Rh or Os without moments, to which it gave under 2.3 eV, HSE06's gap was always wider than the measured one, by 0.35 eV on average.", "Coordinates of k are in the reciprocal axes of the conventional cell.", "The remaining notes are on the crystal's structure and ground state.", "r²SCAN puts Cu's and Ag's filled d levels too high, so such a compound's gap is typically 1 to 2 eV too narrow, and can close."], "caution": "Some of these results are doubtful; see the notes after them.", "values": {"refractive_index_at_long_wavelengths": 1.58, "electronic_permittivity": 2.49, "refractive_index_at_589_nm": 1.6, "refractive_index_at_589_nm_by_polarisation": {"across c": 1.6, "along c": 1.58}, "birefringence_at_long_wavelengths": 0.022, "birefringence_at_589_nm": 0.026, "abbe_number": 48, "onset_of_direct_absorption_at_1_per_μm_eV": 4.45, "onset_above_band_gap_eV": 0.04, "onset_of_direct_absorption_at_10_per_μm_eV": 4.98, "direct_absorption_at_589_nm_per_μm": 0, "efficiency_of_an_ideal_solar_cell_0.5_μm_thick_by_direct_absorption_percent": 0.0}, "structure": {"cell": {"a": 5.883, "c": 5.257}, "sites": [["Ag", "1a", 0, 0, 0], ["Ba", "1d", "1/3", "2/3", 0.5], ["Rh", "1e", "2/3", "1/3", 0], ["F", "6l", 0.389, 0.0548, 0.7859]], "relaxed_in": "r²SCAN", "starting_structure": "a calculated one from the Alexandria database"}, "ground_state": {"method": "r²SCAN", "program": "dft", "energy_above_hull_meV_per_atom": 59, "magnetic_order": "none"}, "notes_on_the_results": {"notes": ["Every transition is moved up by 1.80 eV, which makes the least direct gap 4.42 eV, as in HSE06. That is also its band gap, to within 0.02 eV.", "The transition across r²SCAN's least direct gap, at a point near k = (0.33, 0.33, 0.05), is forbidden or nearly so: its Kane energy 2|p|²/m is under 0.01 eV. No transition at that point up to 3.0 eV higher has a mean Kane energy of 1 eV.", "The polarisations' onsets lie close together: their spread, from where one reaches 1 per μm to where all do, is 0.05 eV.", "Up to 11 eV, the mean ε₂, smoothed, has 5 peaks, of which the lowest in energy and the most prominent are 0.37 at 4.6 eV, 0.42 at 5.0 eV, 4.6 at 8.4 eV and 6.8 at 9.3 eV.", "Spin–orbit coupling, which is left out, narrows the band gap by 0.07 eV, and may move the onsets by as much."]}, "run_times": {"this_property": ["HSE06 single point with band energies (9 atoms, 80 k-points, bands at 4 k-points): 28 s on 16 vCPUs (AMD EPYC).", "r²SCAN single point with independent-particle optics, 2 runs (9 atoms, 150 k-points): 12 s (1 k-point for the optics, 26 empty bands) and 3.1 min (42 empty bands) on 4 vCPUs (AMD EPYC).", "Together these used 21 vCPU-minutes."]}}